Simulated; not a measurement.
{"formula": "C10H8Br2Cl2CuN2", "space_group": "P2_1/c", "property": "electric field gradients and quadrupole couplings", "method": {"name": "r²SCAN+rVV10", "program": "dft", "known_error": "In our tests on 74 crystals, none a known magnet or with a U, 83 quadrupole couplings lay typically 10% from the measured ones, but small ones can be far off, and in four salts with nearly degenerate d orbitals Fe's Mössbauer splittings were mostly 1.6 to 3 times too large."}, "notes": ["The gradients are for atoms at rest. Vzz is the tensor's principal value of largest size. A coupling is the size of eQVzz/h, for the isotope's tabulated quadrupole moment Q (Stone, IAEA, INDC(NDS)-0833, 2021). A site's number counts its element's sites in the structure's order.", "The gradients are those of the magnetic state, whose order, uneven filling of the orbitals or slight distortion can give a site a gradient or an asymmetry that the structure's symmetry forbids. Where it makes a site's atoms differ, the largest is given. An NQR line leaves out the hyperfine field of that order, which would split it.", "Our tests had no ²H, and no ¹⁴N in a molecule. Where water or a CH₃, NH₃ or NH₄ group turns, a measured coupling is an average, and can be far smaller.", "The remaining notes are on the crystal's structure and ground state.", "r²SCAN binds monovalent Cu in halides too weakly against divalent Cu and the metal, by 0.3 to 0.5 eV for each Cu atom in our tests against measurement. So it makes the real CuCl, CuBr and CuI unstable, and halides with less Cu too stable.", "Without a U, the gap in r²SCAN+rVV10 of a compound with moments on an open d shell can be several times too narrow.", "r²SCAN+rVV10 can choose the wrong magnetic order, or give one to a crystal that really has none."], "caution": "Some of these results are doubtful; see the notes after them.", "values": {"sites": {"N": {"Vzz_1e21_V_per_m2": -5.38, "asymmetry": 0.13, "isotope": "14N", "quadrupole_coupling_size_MHz": 2.66, "highest_NQR_line_MHz": 2.08}, "H1": {"Vzz_1e21_V_per_m2": 2.8, "asymmetry": 0.04, "isotope": "2H", "quadrupole_coupling_size_MHz": 0.194, "highest_NQR_line_MHz": 0.147}, "H2": {"Vzz_1e21_V_per_m2": 2.78, "asymmetry": 0.09, "isotope": "2H", "quadrupole_coupling_size_MHz": 0.192, "highest_NQR_line_MHz": 0.148}, "H3": {"Vzz_1e21_V_per_m2": 2.75, "asymmetry": 0.09, "isotope": "2H", "quadrupole_coupling_size_MHz": 0.19, "highest_NQR_line_MHz": 0.147}, "H4": {"Vzz_1e21_V_per_m2": 2.83, "asymmetry": 0.04, "isotope": "2H", "quadrupole_coupling_size_MHz": 0.196, "highest_NQR_line_MHz": 0.149}, "Cu": {"Vzz_1e21_V_per_m2": -8.44, "asymmetry": 0.02, "Vzz_axis": "at 90° to its shortest bond (to N)", "isotope": "63Cu", "quadrupole_coupling_size_MHz": 44.9, "highest_NQR_line_MHz": 22.5}, "C1": {"Vzz_1e21_V_per_m2": 3.6, "asymmetry": 0.2}, "C2": {"Vzz_1e21_V_per_m2": -3.15, "asymmetry": 0.98}, "C3": {"Vzz_1e21_V_per_m2": 3.1, "asymmetry": 0.1}, "C4": {"Vzz_1e21_V_per_m2": -2.66, "asymmetry": 0.96}, "C5": {"Vzz_1e21_V_per_m2": -3.31, "asymmetry": 0.59}, "Br": {"Vzz_1e21_V_per_m2": 26.1, "asymmetry": 0.35, "isotope": "79Br", "quadrupole_coupling_size_MHz": 195, "highest_NQR_line_MHz": 99.3}, "Cl": {"Vzz_1e21_V_per_m2": 36.0, "asymmetry": 0.1, "isotope": "35Cl", "quadrupole_coupling_size_MHz": 71.1, "highest_NQR_line_MHz": 35.6}}}, "structure": {"cell": {"a": 3.865, "b": 13.802, "c": 12.022, "beta": 91.86}, "sites": [["N", "4e", 0.0105, 0.1407, 0.0418], ["H", "4e", 0.0167, 0.0885, 0.6247], ["H", "4e", 0.1881, 0.6119, 0.3047], ["H", "4e", 0.2143, 0.182, 0.8923], ["H", "4e", 0.2051, 0.7144, 0.7476], ["Cu", "2a", 0, 0, 0], ["C", "4e", 0.0156, 0.1643, 0.6015], ["C", "4e", 0.1, 0.6687, 0.3587], ["C", "4e", 0.1051, 0.7348, 0.8273], ["C", "4e", 0.1246, 0.2077, 0.9713], ["C", "4e", 0.1336, 0.1949, 0.4995], ["Br", "4e", 0.3861, 0.5357, 0.6598], ["Cl", "4e", 0.2887, 0.1128, 0.4045]], "relaxed_in": "r²SCAN+rVV10", "starting_structure": "a measured one from the Crystallography Open Database"}, "ground_state": {"method": "r²SCAN+rVV10", "program": "dft", "energy_above_hull_meV_per_atom": 289, "magnetic_order": "antiferromagnetic"}, "notes_on_the_results": {"notes": ["Among the atoms of Cu, Vzz lies along 2 different directions.", "By Löwdin's projections, Cu's d orbitals hold 9.42 electrons, and dxy + dx²−y² − (dxz + dyz)/2 − dz² is −0.50, with z along the axis of Vzz. These counts move charge from anions to cations, so they compare only between sites with like neighbours, and to about 0.03 electron. A positive imbalance makes Vzz more positive, but uneven p orbitals, which aren't counted, often outweigh it.", "Where the asymmetry is near 1, Vzz's sign and axis say little."]}, "run_times": {"this_property": ["r²SCAN+rVV10 single point with electric field gradients (100 atoms, 40 k-points, spin-polarised): 2.9 min on 16 vCPUs (Intel Xeon).", "r²SCAN+rVV10 single point (100 atoms, 40 k-points, spin-polarised): 4.1 min on 16 vCPUs (Intel Xeon).", "Together these used 1.9 vCPU-hours."]}}